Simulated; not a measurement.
{"formula": "Cs2AgScCl6", "space_group": "Fm-3m", "property": "orbital make-up of the electronic states", "method": {"name": "r²SCAN+rVV10, with Löwdin's projections of the states", "program": "our DFT code", "known_error": "In our tests on 61 crystals, our DFT code and VASP agreed within 0.05 eV on a centre and 1 point on a share nine times in ten, but another choice of orbitals often changes a share by 10 to 60% of itself, and typically moves a centre by 0.1 eV, or by 0.3 for an early metal's d and 0.7 for a metal's p."}, "notes": ["Our DFT code projects the states on free atoms' orbitals, made orthogonal by Löwdin's method, and our own script averages over energy, so counts and shares are approximate.", "A shell's centre is the mean energy of the middle 80% of its filled states, over all its element's atoms, and its marks are the means around their 10% and 90% points. Its count includes its share of the bonds, so a formally empty shell has one too.", "Energies are from the valence-band top, and states are counted down to −12 eV, or −17 for Cs 5p, Sc 3d and Cl 3p. A shell may have gaps between its marks, so its centre is a mean and needn't be a level. Weight in a distant band can pull a mark far out, and the centre too.", "The shares of the highest filled and the lowest empty state are means over any states that are degenerate with them. Those within 0.3 eV can differ, since a flatter band nearby can outweigh that state.", "The rest of the states lies in shells that aren't named, such as most elements' outer s, or in no orbital, as between the atoms. Most metals' empty p shells aren't projected on, so their neighbours' counts and shares take in part of that weight.", "The empty d shell of Cs isn't projected on, so the other atoms' shares take in part of that weight.", "The d shell of Sc is wide enough to take in part of the neighbours' states, so its weight in the filled states can be too high.", "These states are calculated without spin–orbit coupling, which would split Cs 5p.", "The remaining notes are on the crystal's structure and ground state.", "r²SCAN+rVV10 puts Cu's and Ag's filled d levels too high, so such a compound's gap is typically 1 to 2 eV too narrow, and can close."], "values": {"filled_shells": {"Cs 5p": {"electrons_per_atom": 6.0, "centre_eV": -6.63, "lower_mark_eV": -6.7, "upper_mark_eV": -6.3}, "Ag 4d": {"electrons_per_atom": 9.9, "centre_eV": -1.5, "lower_mark_eV": -3.3, "upper_mark_eV": -0.2}, "Sc 3d": {"electrons_per_atom": 1.5, "centre_eV": null, "lower_mark_eV": null, "upper_mark_eV": -1.0}, "Cl 3p": {"electrons_per_atom": 5.6, "centre_eV": -2.14, "lower_mark_eV": -3.6, "upper_mark_eV": -0.9}}, "shares_within_0.3_eV_of_the_valence_band_top_percent": {"Ag 4d": 54, "Cl 3p": 41, "Sc 3d": 3, "the rest": 3}, "shares_within_0.3_eV_of_the_conduction_band_bottom_percent": {"Sc 3d": 86, "Cl 3p": 9, "the rest": 5}, "shares_of_the_highest_filled_state_percent": {"Ag 4d": 51, "Cl 3p": 48, "the rest": 2}, "shares_of_the_lowest_empty_state_percent": {"Sc 3d": 86, "Cl 3p": 7, "the rest": 7}}, "structure": {"cell": {"a": 10.376}, "sites": [["Cs", "8c", 0.25, 0.25, 0.25], ["Ag", "4a", 0, 0, 0], ["Sc", "4b", 0.5, 0.5, 0.5], ["Cl", "24e", 0.2604, 0, 0]], "relaxed_in": "r²SCAN+rVV10", "starting_structure": "a calculated one from the Materials Project"}, "ground_state": {"method": "r²SCAN+rVV10", "program": "our DFT code", "energy_above_hull_meV_per_atom": 0, "magnetic_order": "none"}, "notes_on_the_results": {"notes": ["Part of Sc 3d lies far down, among the s bands, which pull its lower mark down to −11.7 eV, and can pull its centre too, which comes out at −3.34 eV, so neither is given as a value.", "The highest energy at which Cs 5p holds most of the states is −6.48 eV, and the next band begins 1.95 eV above that."]}, "run_times": {"this_property": ["Our DFT code, r²SCAN+rVV10 single point with density of states (10 atoms, 5×5×5 k-mesh, 10×10×10 k-mesh for the density of states): 6 s on 16 vCPUs (AMD EPYC)."]}}